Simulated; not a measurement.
{"series": "The cleavage of rock-salt crystals on (3 1 1)", "what_changes": "the crystal", "about": "These values are gathered from the members' own records, and the series may have further members that aren't given here. A pair of members is compared in the methods that have both. The methods disagree on it if two put it in opposite orders, each by more than any stated margin, and it's otherwise too close to tell if one is within that margin. Signs are counted likewise. A percentage is null where the mean size is within the margin. Agreement between methods doesn't show that they're right.", "quantities": [{"quantity": "the lowest relaxed work of separation, in J/m²", "methods_and_checks": [{"for": ["MgO"], "about": "The work of separation is the energy to part the crystal at a cut, per unit area, and so is the sum of the two new faces' energies. The rigid one moves the two sides apart with no atom relaxed, and the traction is its slope with the opening. r²SCAN relaxed a member in VASP 6.6.1 (a patched build), and any other functional is a single point on its structures, strained to its own lattice but for HSE06 and r²SCAN+rVV10. On the cases calculated so far, the main method missed its check against published measurements, most of them taken from abstracts or at second hand: Griffith's toughness was off by 31% (0.18 MPa√m) at the median of 37 measured planes of brittle crystals, and too low in 25, and the order was right in 92% of the pairs whose measurements differ by over 30%. The plane of lowest toughness was one that is seen to cleave most readily in 36 of 47 crystals."}, {"for": ["TiC", "TiN"], "about": "The work of separation is the energy to part the crystal at a cut, per unit area, and so is the sum of the two new faces' energies. The rigid one moves the two sides apart with no atom relaxed, and the traction is its slope with the opening. r²SCAN relaxed a member in VASP 6.6.1 (a patched build), and any other functional is a single point on its structures, strained to its own lattice but for HSE06 and r²SCAN+rVV10. The main method missed its check against published measurements, most of them taken from abstracts or at second hand: Griffith's toughness was off by 64% (1.3 MPa√m) at the median of 12 measured planes of metallic crystals, and too low in 9, as plastic flow adds to the real one, and the order was right in 60% of the pairs whose measurements differ by over 30%. The plane of lowest toughness was one that is seen to cleave most readily in 36 of 47 crystals."}], "members": [{"member": "MgO", "note": "The narrow slab's relaxation reaches its held middle, whose bonds changed by up to 2.2% and whose forces reach 0.9 eV/Å. So a thicker slab may give a lower work. The narrow slab relaxed without the dipole correction, though its faces' levels differ by 1.7 eV. With it its ions would move a little, and those levels with them. The cut's two faces differ, and charge or a field can pass between them through so thin a slab. The work may then depend on its thickness. The rigid cut has no gap, as is usual for a polar cut, whose work may be much lower with a stepped cut in a larger cell than was searched. HSE06 ended with another total moment than r²SCAN's, so its value may be another state's.", "r2SCAN": 4.62, "PBEsol": 4.33, "r2SCAN+rVV10": 5.01, "HSE06": 4.45}, {"member": "TiC", "note": "From either of two starts, a single point for PBEsol's value kept under half the moments of the state that it repeats, so it may be another magnetic state's. r²SCAN gave the host's atoms at the faces moments of up to 0.65 μB, though the crystal isn't a magnet. It tends to overstate metals' magnetism. Even in the plane's own cell, the clean faces are a reconstruction that the search found, and which may need heat to form. Relaxed as they were cut, their work without spin is 1.66 J/m², or 26%, higher. The wider slab's relaxation reaches its held middle, whose bonds changed by up to 2.4% and whose forces reach 0.6 eV/Å. So a thicker slab may give a lower work.", "r2SCAN": 5.44, "PBEsol": 5.68, "RPBE": 4.44, "r2SCAN+rVV10": 6.05}, {"member": "TiN", "note": "r²SCAN gave the host's atoms at the faces moments of up to 0.65 μB, though the crystal isn't a magnet. It tends to overstate metals' magnetism.", "r2SCAN": 4.91, "PBEsol": 5.12, "RPBE": 3.79, "r2SCAN+rVV10": 5.57}], "agreement": {"margin": 0.03, "all methods": {"on_each_member's_sign": {"agree": 3, "disagree": 0}, "on_each_pair's_order": {"agree": 3, "disagree": 0}}, "PBEsol against r2SCAN": {"on_each_member's_sign": {"agree": 3, "disagree": 0}, "on_each_pair's_order": {"agree": 3, "disagree": 0}, "mean_difference": 0.0533, "mean_absolute_difference_as_percent_of_the_mean_size": 4.9, "mean_absolute_difference_in_changes_between_members_as_percent_of_their_mean_size": 64.6}, "r2SCAN+rVV10 against r2SCAN": {"on_each_member's_sign": {"agree": 3, "disagree": 0}, "on_each_pair's_order": {"agree": 3, "disagree": 0}, "mean_difference": 0.553, "mean_absolute_difference_as_percent_of_the_mean_size": 11.1, "mean_absolute_difference_in_changes_between_members_as_percent_of_their_mean_size": 32.9}, "RPBE against r2SCAN": {"on_each_member's_sign": {"agree": 2, "disagree": 0}, "on_each_pair's_order": {"agree": 1, "disagree": 0}, "mean_difference": -1.06, "mean_absolute_difference_as_percent_of_the_mean_size": 20.5, "mean_absolute_difference_in_changes_between_members_as_percent_of_their_mean_size": 22.6}}}, {"quantity": "the rigid work of separation, in J/m²", "methods_and_checks": [{"for": ["MgO"], "about": "The work of separation is the energy to part the crystal at a cut, per unit area, and so is the sum of the two new faces' energies. The rigid one moves the two sides apart with no atom relaxed, and the traction is its slope with the opening. r²SCAN relaxed a member in VASP 6.6.1 (a patched build), and any other functional is a single point on its structures, strained to its own lattice but for HSE06 and r²SCAN+rVV10. On the cases calculated so far, the main method missed its check against published measurements, most of them taken from abstracts or at second hand: Griffith's toughness was off by 31% (0.18 MPa√m) at the median of 37 measured planes of brittle crystals, and too low in 25, and the order was right in 92% of the pairs whose measurements differ by over 30%. The plane of lowest toughness was one that is seen to cleave most readily in 36 of 47 crystals."}, {"for": ["TiC", "TiN"], "about": "The work of separation is the energy to part the crystal at a cut, per unit area, and so is the sum of the two new faces' energies. The rigid one moves the two sides apart with no atom relaxed, and the traction is its slope with the opening. r²SCAN relaxed a member in VASP 6.6.1 (a patched build), and any other functional is a single point on its structures, strained to its own lattice but for HSE06 and r²SCAN+rVV10. The main method missed its check against published measurements, most of them taken from abstracts or at second hand: Griffith's toughness was off by 64% (1.3 MPa√m) at the median of 12 measured planes of metallic crystals, and too low in 9, as plastic flow adds to the real one, and the order was right in 60% of the pairs whose measurements differ by over 30%. The plane of lowest toughness was one that is seen to cleave most readily in 36 of 47 crystals."}], "members": [{"member": "MgO", "note": "The narrow slab's relaxation reaches its held middle, whose bonds changed by up to 2.2% and whose forces reach 0.9 eV/Å. So a thicker slab may give a lower work. The narrow slab relaxed without the dipole correction, though its faces' levels differ by 1.7 eV. With it its ions would move a little, and those levels with them. The cut's two faces differ, and charge or a field can pass between them through so thin a slab. The work may then depend on its thickness. The rigid cut has no gap, as is usual for a polar cut, whose work may be much lower with a stepped cut in a larger cell than was searched. HSE06 ended with another total moment than r²SCAN's, so its value may be another state's.", "r2SCAN": 8.1, "PBEsol": 7.53, "r2SCAN+rVV10": 8.33}, {"member": "TiC", "note": "From either of two starts, a single point for PBEsol's value kept under half the moments of the state that it repeats, so it may be another magnetic state's. r²SCAN gave the host's atoms at the faces moments of up to 0.65 μB, though the crystal isn't a magnet. It tends to overstate metals' magnetism. Even in the plane's own cell, the clean faces are a reconstruction that the search found, and which may need heat to form. Relaxed as they were cut, their work without spin is 1.66 J/m², or 26%, higher. The wider slab's relaxation reaches its held middle, whose bonds changed by up to 2.4% and whose forces reach 0.6 eV/Å. So a thicker slab may give a lower work.", "r2SCAN": 8.82, "PBEsol": 8.98, "RPBE": 7.67, "r2SCAN+rVV10": 9.42}, {"member": "TiN", "note": "r²SCAN gave the host's atoms at the faces moments of up to 0.65 μB, though the crystal isn't a magnet. It tends to overstate metals' magnetism.", "r2SCAN": 6.85, "PBEsol": 7.11, "RPBE": 5.7, "r2SCAN+rVV10": 7.48}], "agreement": {"margin": 0.03, "all methods": {"on_each_member's_sign": {"agree": 3, "disagree": 0}, "on_each_pair's_order": {"agree": 3, "disagree": 0}}, "PBEsol against r2SCAN": {"on_each_member's_sign": {"agree": 3, "disagree": 0}, "on_each_pair's_order": {"agree": 3, "disagree": 0}, "mean_difference": -0.05, "mean_absolute_difference_as_percent_of_the_mean_size": 4.2, "mean_absolute_difference_in_changes_between_members_as_percent_of_their_mean_size": 42.1}, "r2SCAN+rVV10 against r2SCAN": {"on_each_member's_sign": {"agree": 3, "disagree": 0}, "on_each_pair's_order": {"agree": 3, "disagree": 0}, "mean_difference": 0.487, "mean_absolute_difference_as_percent_of_the_mean_size": 6.1, "mean_absolute_difference_in_changes_between_members_as_percent_of_their_mean_size": 20.3}, "RPBE against r2SCAN": {"on_each_member's_sign": {"agree": 2, "disagree": 0}, "on_each_pair's_order": {"agree": 1, "disagree": 0}, "mean_difference": -1.15, "mean_absolute_difference_as_percent_of_the_mean_size": 14.7, "mean_absolute_difference_in_changes_between_members_as_percent_of_their_mean_size": 0.0}}}, {"quantity": "the peak of the rigid traction, in GPa", "methods_and_checks": [{"for": ["MgO"], "about": "The work of separation is the energy to part the crystal at a cut, per unit area, and so is the sum of the two new faces' energies. The rigid one moves the two sides apart with no atom relaxed, and the traction is its slope with the opening. r²SCAN relaxed a member in VASP 6.6.1 (a patched build), and any other functional is a single point on its structures, strained to its own lattice but for HSE06 and r²SCAN+rVV10. On the cases calculated so far, the main method missed its check against published measurements, most of them taken from abstracts or at second hand: Griffith's toughness was off by 31% (0.18 MPa√m) at the median of 37 measured planes of brittle crystals, and too low in 25, and the order was right in 92% of the pairs whose measurements differ by over 30%. The plane of lowest toughness was one that is seen to cleave most readily in 36 of 47 crystals."}, {"for": ["TiC", "TiN"], "about": "The work of separation is the energy to part the crystal at a cut, per unit area, and so is the sum of the two new faces' energies. The rigid one moves the two sides apart with no atom relaxed, and the traction is its slope with the opening. r²SCAN relaxed a member in VASP 6.6.1 (a patched build), and any other functional is a single point on its structures, strained to its own lattice but for HSE06 and r²SCAN+rVV10. The main method missed its check against published measurements, most of them taken from abstracts or at second hand: Griffith's toughness was off by 64% (1.3 MPa√m) at the median of 12 measured planes of metallic crystals, and too low in 9, as plastic flow adds to the real one, and the order was right in 60% of the pairs whose measurements differ by over 30%. The plane of lowest toughness was one that is seen to cleave most readily in 36 of 47 crystals."}], "members": [{"member": "MgO", "note": "The narrow slab's relaxation reaches its held middle, whose bonds changed by up to 2.2% and whose forces reach 0.9 eV/Å. So a thicker slab may give a lower work. The narrow slab relaxed without the dipole correction, though its faces' levels differ by 1.7 eV. With it its ions would move a little, and those levels with them. The cut's two faces differ, and charge or a field can pass between them through so thin a slab. The work may then depend on its thickness. The rigid cut has no gap, as is usual for a polar cut, whose work may be much lower with a stepped cut in a larger cell than was searched. HSE06 ended with another total moment than r²SCAN's, so its value may be another state's.", "r2SCAN": 42.3, "PBEsol": 39.1, "r2SCAN+rVV10": 43.2}, {"member": "TiC", "note": "From either of two starts, a single point for PBEsol's value kept under half the moments of the state that it repeats, so it may be another magnetic state's. r²SCAN gave the host's atoms at the faces moments of up to 0.65 μB, though the crystal isn't a magnet. It tends to overstate metals' magnetism. Even in the plane's own cell, the clean faces are a reconstruction that the search found, and which may need heat to form. Relaxed as they were cut, their work without spin is 1.66 J/m², or 26%, higher. The wider slab's relaxation reaches its held middle, whose bonds changed by up to 2.4% and whose forces reach 0.6 eV/Å. So a thicker slab may give a lower work.", "r2SCAN": 51.8, "PBEsol": 52.6, "RPBE": 45.7, "r2SCAN+rVV10": 53.3}, {"member": "TiN", "note": "r²SCAN gave the host's atoms at the faces moments of up to 0.65 μB, though the crystal isn't a magnet. It tends to overstate metals' magnetism.", "r2SCAN": 44.7, "PBEsol": 45.8, "RPBE": 38.2, "r2SCAN+rVV10": 46.5}], "agreement": {"margin": 0.3, "all methods": {"on_each_member's_sign": {"agree": 3, "disagree": 0}, "on_each_pair's_order": {"agree": 3, "disagree": 0}}, "PBEsol against r2SCAN": {"on_each_member's_sign": {"agree": 3, "disagree": 0}, "on_each_pair's_order": {"agree": 3, "disagree": 0}, "mean_difference": -0.433, "mean_absolute_difference_as_percent_of_the_mean_size": 3.7, "mean_absolute_difference_in_changes_between_members_as_percent_of_their_mean_size": 45.3}, "r2SCAN+rVV10 against r2SCAN": {"on_each_member's_sign": {"agree": 3, "disagree": 0}, "on_each_pair's_order": {"agree": 3, "disagree": 0}, "mean_difference": 1.4, "mean_absolute_difference_as_percent_of_the_mean_size": 3.0, "mean_absolute_difference_in_changes_between_members_as_percent_of_their_mean_size": 9.5}, "RPBE against r2SCAN": {"on_each_member's_sign": {"agree": 2, "disagree": 0}, "on_each_pair's_order": {"agree": 1, "disagree": 0}, "mean_difference": -6.3, "mean_absolute_difference_as_percent_of_the_mean_size": 13.1, "mean_absolute_difference_in_changes_between_members_as_percent_of_their_mean_size": 5.6}}}, {"quantity": "Griffith's toughness at its least, in MPa√m", "methods_and_checks": [{"for": ["MgO"], "about": "The work of separation is the energy to part the crystal at a cut, per unit area, and so is the sum of the two new faces' energies. The rigid one moves the two sides apart with no atom relaxed, and the traction is its slope with the opening. r²SCAN relaxed a member in VASP 6.6.1 (a patched build), and any other functional is a single point on its structures, strained to its own lattice but for HSE06 and r²SCAN+rVV10. On the cases calculated so far, the main method missed its check against published measurements, most of them taken from abstracts or at second hand: Griffith's toughness was off by 31% (0.18 MPa√m) at the median of 37 measured planes of brittle crystals, and too low in 25, and the order was right in 92% of the pairs whose measurements differ by over 30%. The plane of lowest toughness was one that is seen to cleave most readily in 36 of 47 crystals."}, {"for": ["TiC", "TiN"], "about": "The work of separation is the energy to part the crystal at a cut, per unit area, and so is the sum of the two new faces' energies. The rigid one moves the two sides apart with no atom relaxed, and the traction is its slope with the opening. r²SCAN relaxed a member in VASP 6.6.1 (a patched build), and any other functional is a single point on its structures, strained to its own lattice but for HSE06 and r²SCAN+rVV10. The main method missed its check against published measurements, most of them taken from abstracts or at second hand: Griffith's toughness was off by 64% (1.3 MPa√m) at the median of 12 measured planes of metallic crystals, and too low in 9, as plastic flow adds to the real one, and the order was right in 60% of the pairs whose measurements differ by over 30%. The plane of lowest toughness was one that is seen to cleave most readily in 36 of 47 crystals."}], "members": [{"member": "MgO", "note": "The narrow slab's relaxation reaches its held middle, whose bonds changed by up to 2.2% and whose forces reach 0.9 eV/Å. So a thicker slab may give a lower work. The narrow slab relaxed without the dipole correction, though its faces' levels differ by 1.7 eV. With it its ions would move a little, and those levels with them. The cut's two faces differ, and charge or a field can pass between them through so thin a slab. The work may then depend on its thickness. The rigid cut has no gap, as is usual for a polar cut, whose work may be much lower with a stepped cut in a larger cell than was searched. HSE06 ended with another total moment than r²SCAN's, so its value may be another state's.", "r2SCAN": 1.24}, {"member": "TiC", "note": "From either of two starts, a single point for PBEsol's value kept under half the moments of the state that it repeats, so it may be another magnetic state's. r²SCAN gave the host's atoms at the faces moments of up to 0.65 μB, though the crystal isn't a magnet. It tends to overstate metals' magnetism. Even in the plane's own cell, the clean faces are a reconstruction that the search found, and which may need heat to form. Relaxed as they were cut, their work without spin is 1.66 J/m², or 26%, higher. The wider slab's relaxation reaches its held middle, whose bonds changed by up to 2.4% and whose forces reach 0.6 eV/Å. So a thicker slab may give a lower work.", "r2SCAN": 1.63}, {"member": "TiN", "note": "r²SCAN gave the host's atoms at the faces moments of up to 0.65 μB, though the crystal isn't a magnet. It tends to overstate metals' magnetism.", "r2SCAN": 1.61}]}]}